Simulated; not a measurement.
{"formula": "Sc4Co7Ge6", "space_group": "Im-3m", "property": "phonon-limited electrical resistivity", "method": {"name": "An attempt at harmonic phonons and their coupling to the electrons by linear response in r²SCAN, without spin–orbit coupling, and then at the Boltzmann equation, whose result our own script scales to the converged plasma energy", "program": "dft", "known_error": "In our tests it gave 0.35 to 1.6 times the measured resistivities of 37 compounds, and typically 0.85 times."}, "notes": ["The remaining notes are on the crystal's structure and ground state.", "r²SCAN can give a metal moments that are too large, or that the real one lacks, and can choose the wrong order."], "caution": "Some of these results are doubtful; see the notes after them.", "structure": {"cell": {"a": 7.806}, "sites": [["Sc", "8c", 0.25, 0.25, 0.25], ["Co", "2a", 0, 0, 0], ["Co", "12d", 0.25, 0, 0.5], ["Ge", "12e", 0.3155, 0, 0]], "relaxed_in": "r²SCAN", "starting_structure": "a calculated one from the Materials Project"}, "values": {"resistivity_300K_microohm_cm": null}, "ground_state": {"method": "r²SCAN", "program": "dft", "energy_above_hull_meV_per_atom": 0, "magnetic_order": "antiferromagnetic"}, "notes_on_the_results": {"notes": ["No value is given. The ground state has moments, which a run in PBEsol didn't keep, and this calculation is of the crystal without them.", "The run's numbers follow all the same. They may be far off.", "The DFT code relaxed the crystal again in r²SCAN, where its volume is 0.8% smaller. Linear response gave its harmonic phonons and their coupling to the electrons, on a mesh that stands for a supercell 13 Å wide. The electrons' smearing of 0.4 eV, with which the phonons were calculated, can hide a weak charge-density wave.", "By the Boltzmann equation, phonons give a perfect crystal 46.5 μΩ cm at 300 K.", "Carriers, in r²SCAN: a plasma energy of 2.25 eV, 0.55 states per eV per atom at the Fermi level, and a root mean square speed of 0.22 × 10⁶ m/s.", "Scattering: λ = 0.20, and λ_tr = 0.21 with each collision counted by how much it turns the current. Half of λ_tr comes from phonons under 23.2 meV. The lifetime, by Drude's formula, is 20.8 fs.", "In μΩ cm, the resistivity is 1207 λ_tr over the square of the plasma energy in eV, times 0.93 for how fully 300 K excites the phonons, and times 0.98 for the rest: the current favours the states that scatter least, and the bands change within kT of the Fermi level. With only the temperature and the phonons' excitation changed, as in Ziman's formula, it rises by 0.381% per K at 300 K, and falls to 5.3 μΩ cm at 77 K, where that formula errs high.", "The mean free path, weighted by the current, is 5.42 nm. A square wire 8 nm wide would have 69.5 μΩ cm, if its walls scatter every electron diffusely.", "By Drude's formula, the resistivity is scaled from the plasma energy on the Fermi surface's mesh to the converged one. The mean free path isn't scaled, and its change with the mesh isn't given. With an eighth of the points on the mesh for the Fermi surface, the resistivity comes out 5% higher, and the wire's differs by 1%. The full mesh's density of states is within 3% of the converged one. The phonons' own mesh wasn't refined.", "The remaining notes are on the crystal's structure and ground state.", "A non-collinear magnetic order, of which none was calculated, is likely to be lower.", "In its magnetic order, a distortion strains the crystal by up to 0.2%, which is averaged out in the structure that is given."]}, "run_times": {"this_property": ["r²SCAN single point, 2 runs (17 atoms): 11 s (32 k-points) and 24 s (8×8×8 k-mesh) on 4 vCPUs.", "r²SCAN relaxation (17 atoms, 6×6×6 k-mesh, 4 steps): 17 s on 16 vCPUs (AMD EPYC).", "r²SCAN DFPT electron–phonon coupling with its ground state, Boltzmann resistivity and Eliashberg equations (17 atoms, 4×4×4 k-mesh, 2×2×2 q-mesh, 12×12×12 fine k- and q-mesh): 91 min on 60 vCPUs (Intel Xeon).", "Together these used 91 vCPU-hours."]}}